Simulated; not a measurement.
{"formula": "RbGdSe2", "space_group": "R-3m", "property": "phonon spectrum", "method": {"name": "harmonic phonons by finite displacements in r²SCAN+rVV10", "program": "The DFT code for the forces and phonopy 4.13 for the interpolation, with our own scripts for the force constants and sums", "known_error": "In our tests of r²SCAN on magnetic insulators, mostly with a U, the highest optical frequency at Γ, without any longitudinal shift, was typically 1% from the measured one and at worst 35% (17 crystals), and the entropy, which lacks the spins' part, up to 22% too low (4)."}, "notes": ["The force constants are from frozen waves at 6 distinct wavevectors, on a superlattice that is at least 8 Å across.", "Its magnetic state has less symmetry than its space group, as has any distortion that comes with it, which can split modes, and where it makes two kinds of one named point, the softer is listed.", "The LO–TO splitting is from Born charges and ε∞ found by perturbation theory with PBEsol, on the crystal as relaxed in PBEsol, so the longitudinal modes and the highest frequency are less sure than the rest.", "The optical frequencies at Γ are without the shift of the longitudinal modes.", "On a superlattice under 10 Å across the displacements may be off by 5% or more, since it has few of the long waves on which they rest.", "The sums over the modes are given whether or not the crystal survives to each temperature, and leave out anharmonicity, thermal expansion and the spins' part.", "An instability between the calculated wavevectors could be missed, as could a weak one to a uniform strain.", "The Debye temperature is that of a Debye spectrum with the same mean frequency, and can lie far from the usual one, which rests on the sound waves.", "The dispersion's lines are in the reciprocal axes of the conventional cell, and run from Γ up to the wave that doubles the primitive cell. A point with * is interpolated, which is least sure for the lowest branches, and can make a real mode imaginary. At ζ = 0 the longitudinal modes have their shift for that direction. On a superlattice under 10 Å across, a low mode with * can be off by half or more, as one was in our test of HfVGe. The moments make some equivalent directions unlike. Each line is only one of those, and its indices don't say which.", "Wavevectors q are in the reciprocal axes of the conventional cell.", "The remaining notes are on the crystal's structure and ground state.", "The gap in r²SCAN+rVV10 is typically 20 to 30% too narrow, by our tests.", "r²SCAN+rVV10 can choose the wrong magnetic order, or give one to a crystal that really has none."], "values": {"has_imaginary_modes": false, "highest_frequency_cm-1": 197, "optical_frequencies_at_gamma_cm-1": [72, 72, 112, 125, 125, 127, 127, 162, 174], "highest_longitudinal_frequency_at_gamma_cm-1": 196, "frequencies_at_zone_boundary_cm-1": {"q = (0, 0, 3/2)": [35, 35, 59, 61, 61, 99, 124, 124, 130, 130, 174, 197], "q = (0, 1/2, 1)": [58, 58, 78, 85, 87, 121, 125, 132, 132, 145, 162, 164], "q = (1/2, 0, 1/2)": [65, 71, 72, 86, 88, 110, 128, 129, 136, 143, 164, 165]}, "dispersion_cm-1": {"(ζ, 0, 0)": {"ζ = 0": [0, 0, 0, 72, 72, 112, 125, 127, 127, 163, 174, 189], "ζ = 3/8*": [64, 66, 69, 83, 90, 108, 125, 130, 137, 146, 153, 176], "ζ = 3/4*": [42, 50, 72, 73, 88, 107, 119, 133, 143, 152, 161, 173], "ζ = 9/8*": [37, 43, 57, 62, 72, 101, 122, 130, 132, 149, 171, 187], "ζ = 3/2": [58, 58, 78, 85, 87, 121, 125, 132, 132, 145, 162, 164]}, "(ζ, ζ, 0)": {"ζ = 0": [0, 0, 0, 72, 72, 112, 125, 127, 127, 163, 174, 189], "ζ = 1/6*": [49, 63, 75, 76, 91, 99, 123, 124, 144, 152, 156, 178], "ζ = 1/4*": [61, 75, 76, 83, 95, 109, 124, 125, 143, 152, 154, 161], "ζ = 1/3*": [67, 74, 75, 83, 106, 106, 129, 132, 140, 144, 154, 155], "ζ = 1/2": [58, 58, 78, 85, 87, 121, 125, 132, 132, 145, 162, 164]}, "(0, 0, ζ)": {"ζ = 0": [0, 0, 0, 72, 72, 125, 125, 127, 127, 129, 163, 196], "ζ = 3/8*": [12, 12, 19, 71, 71, 125, 125, 125, 128, 128, 165, 196], "ζ = 3/4*": [22, 22, 37, 67, 67, 115, 125, 125, 129, 129, 170, 196], "ζ = 9/8*": [31, 31, 52, 63, 63, 105, 124, 124, 129, 129, 173, 197], "ζ = 3/2": [35, 35, 59, 61, 61, 99, 124, 124, 130, 130, 174, 197]}}, "density_of_states": {"bin_width_cm-1": 10, "percent_of_modes": [0, 0, 0, 1, 2, 5, 9, 12, 8, 4, 5, 3, 14, 5, 10, 11, 4, 3, 1, 0]}, "mean_frequency_cm-1": 111, "mean_frequency_by_element_cm-1": {"Rb": 82, "Gd": 103, "Se": 129}, "debye_temperature_of_the_mean_frequency_K": 213, "widest_gap_cm-1": 0, "zero_point_energy_meV_per_atom": 20.7, "vibrational_free_energy_meV_per_atom": {"50 K": 20, "100 K": 13, "200 K": -14, "298 K": -53, "600 K": -216, "1000 K": -492}, "vibrational_entropy_J_per_K_mol_atoms": {"50 K": 6.5, "100 K": 17.8, "200 K": 33.1, "298 K": 42.6, "600 K": 59.8, "1000 K": 72.5}, "isochoric_heat_capacity_J_per_K_mol_atoms": {"50 K": 11.9, "100 K": 20.0, "200 K": 23.5, "298 K": 24.3, "600 K": 24.8, "1000 K": 24.9}, "isochoric_specific_heat_at_298_K_J_per_g_K": 0.242, "mean_on_site_force_constant_N_per_m": {"Rb": 36, "Gd": 116, "Se": 83}, "rms_displacement_along_one_axis_at_298_K_Å": {"Rb": 0.127, "Gd": 0.09, "Se": 0.095}, "rms_displacement_along_one_axis_at_0_K_Å": {"Rb": 0.051, "Gd": 0.036, "Se": 0.043}, "rms_displacement_by_axis_at_298_K_Å": {"Rb": {"c": 0.114, "perpendicular to c": 0.132}, "Gd": {"c": 0.101, "perpendicular to c": 0.085}, "Se": {"c": 0.097, "perpendicular to c": 0.093}}}, "structure": {"cell": {"a": 4.242, "c": 23.685}, "sites": [["Rb", "3a", 0, 0, 0], ["Gd", "3b", 0, 0, 0.5], ["Se", "6c", 0, 0, 0.233]], "relaxed_in": "r²SCAN+rVV10", "starting_structure": "a measured one from the Crystallography Open Database"}, "ground_state": {"method": "r²SCAN+rVV10", "program": "dft", "energy_above_hull_meV_per_atom": 0, "magnetic_order": "antiferromagnetic"}, "notes_on_the_results": {"notes": ["The zone's boundary is listed only where a wave doubles the cell. The softest mode there has 58% of its kinetic energy on Gd and 42% on Se, and moves the atoms mostly perpendicular to c. Gd moves furthest.", "The spectrum has no gap wider than 6 cm⁻¹.", "The forces are those of its calculated antiferromagnetic order at 0 K."]}, "run_times": {"this_property": ["r²SCAN+rVV10 single point, 42 runs (spin-polarised): from 14 s (8 atoms, 96 k-points) to 42 s (16 atoms, 48 k-points) on 16 vCPUs (AMD EPYC), summing to 16 min.", "PBEsol single point, 2 runs (8 atoms, spin-polarised): 7 s (36 k-points) and 20 s (160 k-points) on 4 vCPUs (AMD EPYC).", "PBEsol relaxation (8 atoms, 36 k-points, spin-polarised, 5 steps): 12 s on 4 vCPUs (AMD EPYC).", "PBEsol single point with band energies (8 atoms, 160 k-points, bands at 88 k-points, spin-polarised): 14 s on 16 vCPUs (AMD EPYC).", "PBEsol single point with band energies (8 atoms, 160 k-points, bands at 21 k-points, spin-polarised): 19 s on 4 vCPUs (AMD EPYC).", "PBEsol DFPT permittivity and Born charges with their ground state (8 atoms, 80 k-points, further k-points of its own for the field's response, spin-polarised): 39 s on 16 vCPUs (AMD EPYC).", "phonopy, phonon spectrum and thermal properties from given force constants (4 atoms): 2 s on 4 vCPUs (AMD EPYC).", "phonopy, phonon density of states from given force constants (4 atoms): 2 s on 4 vCPUs (AMD EPYC).", "phonopy, phonon dispersion from given force constants (4 atoms): 1 s on 4 vCPUs (AMD EPYC).", "Together these used 4.5 vCPU-hours."]}}